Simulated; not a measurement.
{"material": "amorphous Zr₀.₇La₀.₃O₁.₁₃N₀.₄₈ on monolayer MoS₂", "family": "amorphous insulators on monolayer channels", "design": {"channel": "MoS2", "host": "Zr", "guest": "La", "share": 0.3, "nitrogen": 0.3}, "what": "one periodic stack of amorphous Zr₀.₇La₀.₃O₁.₁₃N₀.₄₈ and monolayer MoS₂, with two interfaces", "formula": "La12Mo12Zr28H8N20O48S24", "method": "A stack is periodic, with one perfect trigonal prismatic sheet of 12 formula units between the two faces of a film of the insulator. The film was melted and quenched alone by the learned potential PET-MAD, with every mass set to 25 u, and four hydrogens on each face, which extra anions balance (two H₂O in an oxide). Restraints kept it within 21 Å, the anions apart, and each hydrogen on an anion near its face. That potential, with D3's dispersion, laid the sheet on the film and set the stack's height. Then r²SCAN+rVV10 relaxed its atoms for up to about eight steps at Γ, and r²SCAN at one other k-point lined up the sheet and the film's middle by the potentials at their atoms. The insulator's edges are medians over 6 cells of the glass alone, which PET-MAD quenched and r²SCAN relaxed. They are from PBE0 with 1/ε∞ of exact exchange, in one snapshot of PET-MAD's zero-point and 300 K vibrations. The sheet is cut from the 2H crystal, as r²SCAN+rVV10 relaxes that. Its edges are the free sheet's in HSE06, each moved as spin–orbit coupling moves r²SCAN's. The code is our DFT code, but for the crystal, the spin–orbit shifts and the glass's ε∞, which are VASP's.", "check_against_measurements": {"summary": "This method failed its check, against 20 barriers for holes by photoemission on MoS₂ and WS₂ of one or more layers. A change of insulator was 1.31 eV off (root mean square), where 0.5 was allowed and predicting no change gives 1.28. The values were 1.0 eV off, and the worst, one each of TiO₂ and ZnO, 2.5 eV. Three changes of channel on silica were 0.95 eV off, against 0.57. Six conduction edges by internal photoemission were from 0.4 eV too low to 1.4 eV too high. These figures are from before hydrogen was tethered to the anions in the melt. The channel's gap, which the barrier for electrons subtracts, is unchecked, as are the density, the permittivity and the bonds.", "properties": {}}, "caveats": ["The barriers rest on the dipoles of the film's faces, which the potential and the assumed amount of hydrogen set, and the standard errors leave that out. The potential feels no long-range field, and nothing keeps a film unpolarised. So a stack's barriers are for the film's middle, between faces whose own can differ by 2 eV. An insulator that is grown on a sheet may meet it quite differently, and its screening of the sheet's gap isn't included.", "A stack has a gap if r²SCAN gives it over 0.3 eV at its one k-point. The others are averaged in, and the mean is unsound if they are the majority.", "By our own rule, a cell is partly crystallised if its cations' strongest Bragg peak is over half a perfect crystal's. Glassy ones have 0.15 to 0.4 of it, and some lie between.", "The hybrid's gaps of these glasses can miss those of real films by about 2 eV either way. Silica's is 9.9 eV against a measured 8.9 (Afanas'ev and Stesmans, 2000).", "The quick quench leaves defects in some films, such as molecules of water, or silicon with under four anions."], "against_photoemission": "This very pair wasn't compared. In the check's ZrO₂ on monolayer MoS₂, the barrier for holes is 1.51 eV below one group's measured value. In the check's ZrO₂ on multilayer MoS₂, the barrier for holes is 0.23 eV above one group's measured value. Those two groups' measurements conflict by about 1.7 eV, once the calculated change with thickness is allowed for. Nitrogen moves the valence edge, and this design may miss by another amount.", "this_stack": {"electron_barrier_ev": 2.811, "hole_barrier_ev": -1.02, "r2scan_gap_at_one_k_point_ev": 0.342}, "mean_of_all_stacks": {"electron_barrier_ev": 2.581, "hole_barrier_ev": -0.789, "percent_with_a_gap": 93.75}, "partly_crystallised": false, "strongest_bragg_peak_of_the_cations": 0.26, "closest_pair_across_without_hydrogen": {"atoms": "S–O", "angstrom": 2.87}, "hydrogens_on_no_anion": 0, "oxygens_with_two_or_more_hydrogens": 0, "quench_ps": 14.4, "structure_from_learned_potential": {"lattice_angstrom": [[11.0, 0.0, 0.0], [-5.5, 9.526, 0.0], [0.0, 0.0, 23.445]], "sites_fractional": [["Mo", 0.1508, 0.6909, 0.07], ["S", 0.8176, 0.3543, 0.0023], ["S", 0.8158, 0.3552, 0.1354], ["Mo", 0.3194, 0.0204, 0.0708], ["S", 0.9851, 0.6894, 0.0029], ["S", 0.9823, 0.6868, 0.1362], ["Mo", 0.1511, 0.1886, 0.0702], ["S", 0.8182, 0.8537, 0.0029], ["S", 0.8162, 0.8543, 0.1361], ["Mo", 0.3194, 0.5219, 0.0699], ["S", 0.9849, 0.1882, 0.0039], ["S", 0.9795, 0.1835, 0.1346], ["Mo", 0.483, 0.8534, 0.0703], ["S", 0.1507, 0.5225, 0.0057], ["S", 0.1512, 0.5231, 0.1348], ["Mo", 0.4846, 0.3548, 0.0689], ["S", 0.1508, 0.021, 0.0066], ["S", 0.1509, 0.0209, 0.1367], ["Mo", 0.6511, 0.6877, 0.0693], ["S", 0.3161, 0.3544, 0.0026], ["S", 0.3187, 0.3549, 0.1358], ["Mo", 0.8145, 0.0185, 0.0687], ["S", 0.4842, 0.6879, 0.0036], ["S", 0.4855, 0.6877, 0.1366], ["Mo", 0.6505, 0.1873, 0.0691], ["S", 0.3175, 0.8545, 0.0032], ["S", 0.3182, 0.8548, 0.137], ["Mo", 0.8176, 0.5215, 0.0686], ["S", 0.4833, 0.1861, 0.0035], ["S", 0.4859, 0.1895, 0.1354], ["Mo", 0.9822, 0.8525, 0.0705], ["S", 0.651, 0.5215, 0.0023], ["S", 0.652, 0.5216, 0.135], ["Mo", 0.9816, 0.3534, 0.0697], ["S", 0.6465, 0.0184, 0.0035], ["S", 0.6506, 0.0216, 0.1359], ["Zr", 0.1687, 0.1686, 0.4052], ["O", 0.5399, 0.5176, 0.5161], ["N", 0.6154, 0.1795, 0.8043], ["N", 0.0018, 0.3791, 0.6371], ["Zr", 0.0053, 0.5264, 0.702], ["O", 0.4727, 0.7299, 0.5192], ["O", 0.3875, 0.2229, 0.8765], ["O", 0.7845, 0.1143, 0.6632], ["Zr", 0.5791, 0.7419, 0.3269], ["La", 0.3068, 0.1772, 0.6787], ["O", 0.0759, 0.0848, 0.8757], ["Zr", 0.8373, 0.6396, 0.7731], ["Zr", 0.9011, 0.999, 0.8192], ["Zr", 0.651, 0.8297, 0.7345], ["O", 0.561, 0.8935, 0.2916], ["Zr", 0.9631, 0.5495, 0.4875], ["La", 0.8986, 0.865, 0.6469], ["O", 0.5533, 0.2887, 0.7106], ["Zr", 0.7623, 0.6945, 0.5143], ["Zr", 0.4845, 0.6251, 0.5902], ["N", 0.1606, 0.4971, 0.869], ["N", 0.5328, 0.2456, 0.4947], ["N", 0.8873, 0.6189, 0.6861], ["O", 0.1722, 0.2781, 0.6849], ["Zr", 0.3951, 0.8152, 0.6696], ["Zr", 0.3696, 0.2919, 0.5196], ["O", 0.535, 0.7688, 0.4057], ["N", 0.8039, 0.0892, 0.8832], ["Zr", 0.9828, 0.0175, 0.5075], ["N", 0.8532, 0.3227, 0.7367], ["Zr", 0.1546, 0.8745, 0.7538], ["Zr", 0.2116, 0.6403, 0.8033], ["N", 0.9627, 0.8403, 0.5474], ["N", 0.5735, 0.2564, 0.3774], ["Zr", 0.3318, 0.4902, 0.7107], ["O", 0.2033, 0.7345, 0.7119], ["La", 0.9309, 0.1019, 0.2729], ["O", 0.5427, 0.9549, 0.7333], ["Zr", 0.5161, 0.2923, 0.798], ["La", 0.3828, 0.5492, 0.4439], ["O", 0.8035, 0.1776, 0.3114], ["O", 0.6848, 0.0786, 0.5347], ["O", 0.6817, 0.0643, 0.4119], ["O", 0.965, 0.3679, 0.5193], ["La", 0.2144, 0.316, 0.8478], ["N", 0.8668, 0.9911, 0.7314], ["O", 0.6811, 0.8621, 0.8203], ["Zr", 0.4439, 0.2942, 0.3278], ["La", 0.1958, 0.8753, 0.5482], ["Zr", 0.1499, 0.4819, 0.5766], ["Zr", 0.6525, 0.4133, 0.4433], ["O", 0.0448, 0.7281, 0.4366], ["La", 0.8646, 0.3535, 0.8338], ["La", 0.1951, 0.7506, 0.3567], ["Zr", 0.9733, 0.2227, 0.7122], ["Zr", 0.9039, 0.7791, 0.3783], ["Zr", 0.5287, 0.12, 0.564], ["O", 0.2905, 0.08, 0.7725], ["N", 0.7909, 0.5226, 0.5232], ["O", 0.0535, 0.2086, 0.4645], ["O", 0.5728, 0.7988, 0.6493], ["La", 0.5357, 0.9616, 0.8384], ["O", 0.2807, 0.1042, 0.3554], ["O", 0.7862, 0.8262, 0.3216], ["O", 0.5019, 0.369, 0.2473], ["N", 0.3828, 0.3324, 0.4241], ["O", 0.4262, 0.2359, 0.5929], ["O", 0.6942, 0.6769, 0.7281], ["O", 0.4593, 0.4706, 0.6494], ["N", 0.4279, 0.5211, 0.3256], ["O", 0.7688, 0.8905, 0.4895], ["O", 0.9993, 0.2153, 0.8003], ["Zr", 0.5907, 0.0727, 0.3314], ["Zr", 0.8531, 0.2107, 0.5867], ["O", 0.6879, 0.2555, 0.6171], ["O", 0.1274, 0.9417, 0.6744], ["O", 0.4858, 0.1388, 0.276], ["N", 0.3924, 0.962, 0.6189], ["O", 0.4116, 0.6788, 0.756], ["O", 0.1047, 0.3329, 0.2402], ["La", 0.1794, 0.9584, 0.883], ["N", 0.9822, 0.8459, 0.8036], ["O", 0.8436, 0.4306, 0.421], ["O", 0.0152, 0.7593, 0.3202], ["N", 0.0863, 0.24, 0.3433], ["O", 0.149, 0.4627, 0.746], ["Zr", 0.5942, 0.9168, 0.4746], ["O", 0.1783, 0.526, 0.3868], ["O", 0.2161, 0.622, 0.2756], ["Zr", 0.2171, 0.4483, 0.3135], ["N", 0.2787, 0.8457, 0.8288], ["N", 0.0005, 0.5895, 0.7897], ["O", 0.1405, 0.6434, 0.5406], ["O", 0.6994, 0.6851, 0.5967], ["La", 0.9093, 0.2606, 0.4092], ["O", 0.6984, 0.4644, 0.8192], ["O", 0.9553, 0.0954, 0.5816], ["O", 0.4226, 0.9632, 0.4937], ["O", 0.7273, 0.6297, 0.4226], ["N", 0.3067, 0.6067, 0.6353], ["O", 0.3809, 0.3799, 0.7721], ["O", 0.4079, 0.9519, 0.3777], ["N", 0.2243, 0.0849, 0.4909], ["O", 0.9948, 0.9656, 0.4144], ["La", 0.6738, 0.4659, 0.6315], ["Zr", 0.6592, 0.1738, 0.7113], ["Zr", 0.4031, 0.0983, 0.432], ["O", 0.2839, 0.4259, 0.5417], ["H", 0.5016, 0.1693, 0.2368], ["H", 0.2133, 0.6396, 0.2356], ["H", 0.4976, 0.4514, 0.2381], ["H", 0.1045, 0.3828, 0.2064], ["H", 0.8873, 0.1604, 0.9068], ["H", 0.4358, 0.2546, 0.9126], ["H", 0.7562, 0.0124, 0.9134], ["H", 0.1749, 0.5319, 0.91]]}, "structure_after_r2scan": {"lattice_angstrom": [[11.0, 0.0, 0.0], [-5.5, 9.526, 0.0], [0.0, 0.0, 23.445]], "sites_fractional": [["Mo", 0.1082, 0.6915, 0.072], ["S", 0.7763, 0.3567, 0.0048], ["S", 0.7747, 0.3569, 0.1387], ["Mo", 0.276, 0.0235, 0.073], ["S", 0.9423, 0.6912, 0.005], ["S", 0.9409, 0.6899, 0.1388], ["Mo", 0.1105, 0.191, 0.0725], ["S", 0.7762, 0.8559, 0.0046], ["S", 0.7743, 0.8566, 0.1383], ["Mo", 0.2755, 0.5229, 0.0715], ["S", 0.9451, 0.1921, 0.0062], ["S", 0.9394, 0.1865, 0.1379], ["Mo", 0.4412, 0.8562, 0.0715], ["S", 0.1075, 0.524, 0.006], ["S", 0.1091, 0.5251, 0.1375], ["Mo", 0.443, 0.3577, 0.0715], ["S", 0.1098, 0.0235, 0.0064], ["S", 0.1085, 0.0235, 0.1396], ["Mo", 0.6086, 0.6898, 0.0711], ["S", 0.2752, 0.3564, 0.0045], ["S", 0.2781, 0.3581, 0.1385], ["Mo", 0.7747, 0.0224, 0.0707], ["S", 0.4412, 0.6896, 0.0045], ["S", 0.4423, 0.6898, 0.1381], ["Mo", 0.6096, 0.1901, 0.0715], ["S", 0.2744, 0.8577, 0.0053], ["S", 0.276, 0.8564, 0.1392], ["Mo", 0.7753, 0.5236, 0.0715], ["S", 0.442, 0.1892, 0.0058], ["S", 0.4439, 0.1918, 0.1384], ["Mo", 0.9419, 0.8568, 0.0722], ["S", 0.6091, 0.5234, 0.0044], ["S", 0.6091, 0.5245, 0.138], ["Mo", 0.9416, 0.3566, 0.0723], ["S", 0.607, 0.0223, 0.0045], ["S", 0.6086, 0.0226, 0.1379], ["Zr", 0.1914, 0.1729, 0.4016], ["O", 0.5486, 0.5167, 0.5108], ["N", 0.6198, 0.169, 0.8008], ["N", 0.0223, 0.3883, 0.6353], ["Zr", 0.021, 0.5142, 0.7057], ["O", 0.4858, 0.7337, 0.518], ["O", 0.3982, 0.2235, 0.8684], ["O", 0.8082, 0.1094, 0.6556], ["Zr", 0.5991, 0.7492, 0.3252], ["La", 0.3286, 0.1754, 0.6822], ["O", 0.0859, 0.0777, 0.8723], ["Zr", 0.8543, 0.6285, 0.7822], ["Zr", 0.9091, 0.9821, 0.8183], ["Zr", 0.6561, 0.785, 0.7405], ["O", 0.5791, 0.9031, 0.2935], ["Zr", 0.9812, 0.5701, 0.4868], ["La", 0.8805, 0.9139, 0.6313], ["O", 0.5753, 0.2924, 0.7105], ["Zr", 0.769, 0.6986, 0.51], ["Zr", 0.4956, 0.6222, 0.5867], ["N", 0.17, 0.4773, 0.8715], ["N", 0.5418, 0.2552, 0.5013], ["N", 0.9285, 0.639, 0.6954], ["O", 0.1765, 0.2635, 0.6841], ["Zr", 0.422, 0.8149, 0.6787], ["Zr", 0.3745, 0.2912, 0.5225], ["O", 0.5539, 0.7707, 0.4045], ["N", 0.8131, 0.0803, 0.8853], ["Zr", 0.9829, 0.0235, 0.4949], ["N", 0.8612, 0.3124, 0.733], ["Zr", 0.117, 0.8464, 0.7255], ["Zr", 0.2237, 0.6344, 0.8089], ["N", 0.9688, 0.854, 0.5376], ["N", 0.5939, 0.2505, 0.3816], ["Zr", 0.3358, 0.476, 0.7048], ["O", 0.2196, 0.7343, 0.7166], ["La", 0.946, 0.0977, 0.2784], ["O", 0.577, 0.9423, 0.7381], ["Zr", 0.546, 0.3035, 0.7976], ["La", 0.397, 0.5497, 0.4395], ["O", 0.8249, 0.1889, 0.3122], ["O", 0.6925, 0.0813, 0.5352], ["O", 0.7249, 0.0774, 0.4142], ["O", 0.9884, 0.3874, 0.5163], ["La", 0.2207, 0.3046, 0.84], ["N", 0.8673, 0.9664, 0.731], ["O", 0.6979, 0.8318, 0.8246], ["Zr", 0.4617, 0.2797, 0.3308], ["La", 0.1975, 0.9048, 0.5579], ["Zr", 0.1681, 0.5035, 0.575], ["Zr", 0.6641, 0.416, 0.4459], ["O", 0.0597, 0.7371, 0.4288], ["La", 0.8752, 0.335, 0.8321], ["La", 0.2234, 0.7719, 0.3538], ["Zr", 0.9794, 0.2127, 0.7108], ["Zr", 0.9238, 0.7826, 0.3737], ["Zr", 0.5402, 0.1196, 0.5694], ["O", 0.2648, 0.025, 0.7644], ["N", 0.806, 0.5336, 0.5226], ["O", 0.0815, 0.2255, 0.4575], ["O", 0.5943, 0.7866, 0.6538], ["La", 0.5592, 0.9504, 0.8393], ["O", 0.2996, 0.0861, 0.36], ["O", 0.8074, 0.8321, 0.3149], ["O", 0.5131, 0.3657, 0.2503], ["N", 0.4076, 0.3346, 0.4174], ["O", 0.3686, 0.166, 0.587], ["O", 0.6854, 0.6211, 0.7332], ["O", 0.4645, 0.4521, 0.6409], ["N", 0.4427, 0.5385, 0.3182], ["O", 0.7696, 0.8924, 0.4866], ["O", 0.9964, 0.1984, 0.7981], ["Zr", 0.62, 0.0805, 0.3397], ["Zr", 0.8687, 0.2312, 0.5811], ["O", 0.7074, 0.2691, 0.6159], ["O", 0.1186, 0.9451, 0.6542], ["O", 0.4974, 0.1258, 0.2806], ["N", 0.4521, 0.9977, 0.6437], ["O", 0.4252, 0.6649, 0.7542], ["O", 0.0987, 0.344, 0.2351], ["La", 0.2002, 0.9506, 0.8619], ["N", 0.9899, 0.8335, 0.802], ["O", 0.8591, 0.442, 0.4221], ["O", 0.0438, 0.7787, 0.3149], ["N", 0.1232, 0.2505, 0.3363], ["O", 0.1614, 0.4518, 0.7475], ["Zr", 0.5959, 0.9224, 0.471], ["O", 0.1917, 0.5319, 0.3808], ["O", 0.2286, 0.6374, 0.272], ["Zr", 0.234, 0.4605, 0.3069], ["N", 0.3157, 0.8248, 0.8456], ["N", 0.0109, 0.5724, 0.7963], ["O", 0.1471, 0.6657, 0.5459], ["O", 0.7114, 0.6868, 0.5938], ["La", 0.9444, 0.2915, 0.4057], ["O", 0.7187, 0.4554, 0.8313], ["O", 0.966, 0.1129, 0.5681], ["O", 0.4262, 0.9687, 0.5049], ["O", 0.7434, 0.6344, 0.4191], ["N", 0.3263, 0.6096, 0.6365], ["O", 0.3902, 0.3614, 0.7652], ["O", 0.4487, 0.9501, 0.395], ["N", 0.2349, 0.0918, 0.4841], ["O", 0.0009, 0.9751, 0.4048], ["La", 0.7089, 0.4913, 0.6405], ["Zr", 0.657, 0.1535, 0.7075], ["Zr", 0.4167, 0.0987, 0.4389], ["O", 0.2975, 0.4393, 0.5392], ["H", 0.5202, 0.1579, 0.2418], ["H", 0.2367, 0.6695, 0.2334], ["H", 0.5069, 0.4505, 0.2535], ["H", 0.0511, 0.3916, 0.2214], ["H", 0.9087, 0.1488, 0.9023], ["H", 0.4406, 0.2403, 0.9058], ["H", 0.7709, 0.0085, 0.9176], ["H", 0.183, 0.5229, 0.9108]]}, "definitions": "The barrier for holes is the channel's valence edge less the insulator's, and that for electrons is the insulator's conduction edge less the channel's. By our own rule, the glass's valence edge passes over one filled level for every 20 anions, which in oxides usually puts it 0.2 to 0.7 eV under the highest, and with nitrogen can put it further. Its conduction edge passes over up to as many empty levels that are spread over fewer than ten atoms.", "run_times": ["r²SCAN and HSE06 on the channel in our DFT code, 2 runs (3 to 12 atoms): 8 to 30 s each on 16 vCPUs (AMD EPYC, Intel Xeon).", "melt, quench and vibrations of the glass with PET-MAD, 6 runs (97 atoms): 1,765 to 2,330 s each on 4 vCPUs (AMD EPYC).", "r²SCAN relaxation of the glass in our DFT code, 6 runs (97 atoms): 179 to 598 s each on 16 vCPUs (AMD EPYC).", "levels of the glass in our DFT code, once with HSE06 and twice with dielectric-dependent PBE0, 6 runs (97 atoms): 242 to 508 s each on 16 vCPUs (AMD EPYC, Intel Xeon).", "melt and quench of the film with PET-MAD, 16 runs (116 atoms): 1,036 to 2,234 s each on 4 vCPUs (AMD EPYC, Intel Xeon).", "relaxation of the sheet on the film with PET-MAD and D3, 16 runs (152 atoms): 264 to 747 s each on 4 vCPUs (AMD EPYC, Intel Xeon).", "r²SCAN+rVV10 relaxation of the stack in our DFT code, 16 runs (152 atoms): 82 to 581 s each on 16 vCPUs (AMD EPYC, Intel Xeon)."]}